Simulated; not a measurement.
{"formula": "AgZn6Ga5", "space_group": "Pmmm", "property": "optical response and colour of a metal", "method": {"name": "r²SCAN", "program": "dft", "known_error": "In our tests on 21 metals, its reflectance near 633 nm missed the measured one by 4 percentage points in the median, but by 19 to 28 in copper, TiN and AuAl₂, and in an earlier test by 38 in VN."}, "notes": ["The spectrum is that of independent particles, without local fields or spin–orbit coupling. The free electrons' damping isn't calculated, but taken as 0.1 eV. The transitions between bands are smeared by 0.1 eV, and their lifetimes, which would smooth peaks and dips, are left out.", "A reflectance is a flat surface's at normal incidence, and the colour is that of its mirror reflection in daylight. They and ε are means over polarisations. The film is free-standing and has that mean ε, and the sunlight is AM1.5G. The sphere is far smaller than the wavelength, and a value for a range is a mean over photon energy.", "The lowest plasmon is taken as the first energy at which ε₁ rises through zero with an ε₂ under 2, or under 5 if that zero is sharp. The strongest peak of energy loss can lie far higher. Over 8 eV ε₁ often grazes zero, so the plasmon can be many eV wide, and another zero could have counted. Its energy hasn't been tested against measurement."], "caution": "The crystal's structure or ground state is in some doubt; see the notes after the results.", "structure": {"cell": {"a": 4.023, "b": 6.14, "c": 8.097}, "sites": [["Ag", "1a", 0, 0, 0], ["Zn", "2s", 0.5, 0, 0.2475], ["Zn", "4u", 0, 0.3, 0.2476], ["Ga", "1c", 0, 0, 0.5], ["Ga", "2o", 0.5, 0.3002, 0], ["Ga", "2p", 0.5, 0.2987, 0.5]], "relaxed_in": "r²SCAN", "starting_structure": "a calculated one from the Alexandria database"}, "values": {"unscreened_plasma_energy_of_free_electrons_eV": 7.22, "least_unscreened_plasma_energy_over_polarisations_eV": 6.08, "polarisation_of_plasmon_and_onset": "along a", "lowest_plasmon_eV": 13.17, "interband_onset_eV": null, "reflectance_percent": {"450 nm": 78, "550 nm": 78, "633 nm": 78, "650 nm": 78}, "permittivity_at_633_nm": {"ε1": -28, "ε2": 32}, "interband_ε2": {"0.5 eV": 116, "0.75 eV": 64, "1 eV": 61, "1.25 eV": 64, "1.5 eV": 54, "2 eV": 31, "3 eV": 13, "5 eV": 2.5}, "plasmonic_quality_−ε1/ε2_at_633_nm": 0.85, "colour_CIELAB": {"L*": 91, "a*": 0, "b*": 0, "C*": 0}, "sunlight_absorbed_by_an_opaque_piece_percent": 20, "daylight_through_a_10_nm_film_percent": 11, "width_of_hyperbolic_range_eV": 0.0, "absorption_of_a_small_sphere_in_water_um2_per_um3": {"400 to 700 nm": 6.7, "700 to 1350 nm": 1.9}, "mean_interband_ε2_from_800_to_2500_nm": 67}, "ground_state": {"method": "r²SCAN", "program": "dft", "energy_above_hull_meV_per_atom": 90, "magnetic_order": "none"}, "notes_on_the_results": {"notes": ["The free electrons' plasma energy is 7.22 eV (8.0 along a, 6.1 along b and 7.4 along c). The plasmon is given for light polarised along a, where the crystal conducts best. With the transitions between bands, the lowest plasmon lies at 13.17 eV, where that polarisation's ε₁ rises through zero and ε₂, with the free electrons' part, is 0.59.", "For light polarised along a, the ε₂ of the transitions between bands is already over 1 at 0.3 eV, the lowest energy that is looked at, so no onset is given. A clear window, in which it stays under 1 just above the plasmon, is looked for only where the plasmon lies under 5 eV.", "At 633 nm, depending on the polarisation, it reflects 80% along a, 77% along b and 77% along c, a contrast of 3 points.", "The absorption of a small sphere of it in water has no strong, clear peak between 0.5 and 5 eV, but rises to 73 μm² per μm³ by 5 eV. The sphere's plasmon needs ε₁ near −3.5 and a small ε₂.", "From 0.98 eV to 1.25 eV, ε₁ is negative for one polarisation and positive for another. But to count as hyperbolic it has to be larger in size than ε₂ in both, and no such range is 0.05 eV wide. Within that stretch it comes nearest at 1.04 eV, where ε is −46 + 68i along a, 4.2 + 71i along b and −47 + 64i along c.", "The remaining notes are on the crystal's structure and ground state.", "The crystal's relaxation moved far from the starting structure.", "The crystal's relaxation began in space group P2/m with 12 atoms in the primitive cell, and ended within 0.03 Å of the higher symmetry of space group Pmmm."]}, "run_times": {"this_property": ["r²SCAN single point with independent-particle optics (12 atoms, 288 k-points, 72-point k-mesh for the optics, 141 bands, k·p interpolation between the k-points): 26 s on 16 vCPUs (AMD EPYC)."]}}